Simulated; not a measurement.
{"material": "amorphous Zr₈₀La₂₀ oxide", "nominal_atomic_percent": {"La": 6.9, "O": 65.52, "Zr": 27.59}, "how_its_cells_were_made": "The learned potential PET-MAD-S 1.6 cooled 6 melts of about 100 atoms (starting temperature 3600 to 4400 K) at 80 to 97 K/ps, with its pressure corrected to DFT's, to 45% of their starting temperature, and then to 300 K in a few ps. VASP, in r²SCAN+rVV10 without spin, then relaxed each glass's atoms and volume at 0 K. Springs kept the hot anions from pairing. So fast a quench leaves more disorder than a real glass has, and the composition may really crystallise or unmix.", "cell": "Number 6 of 6. One cell's values scatter about the glass's.", "atoms_in_the_cell": {"La": 8, "O": 68, "Zr": 28}, "structure": {"method": "A learned potential's quench, last relaxed in r²SCAN+rVV10 by our DFT code.", "cubic_cell_side_angstrom": 11.131, "positions_angstrom": {"La": [[10.51, 4.84, 3.19], [8.05, 0.33, 9.4], [5.22, 1.77, 6.65], [8.13, 7.16, 9.53], [3.94, 6.0, 6.96], [10.44, 0.39, 1.12], [6.08, 4.35, 4.35], [4.37, 7.81, 3.43]], "O": [[2.03, 4.77, 10.96], [4.18, 5.66, 4.65], [7.26, 6.67, 4.92], [9.52, 7.73, 7.05], [9.75, 7.11, 2.92], [1.66, 8.33, 7.41], [10.99, 9.37, 2.03], [0.44, 3.85, 9.19], [11.08, 0.28, 3.48], [8.04, 7.59, 0.96], [2.46, 10.79, 2.61], [10.23, 5.74, 5.52], [3.57, 4.6, 2.21], [6.33, 3.2, 1.85], [8.83, 9.93, 0.2], [2.14, 11.11, 5.17], [10.55, 7.87, 10.08], [7.93, 0.56, 2.35], [0.76, 3.74, 4.94], [6.83, 9.0, 2.94], [2.2, 8.41, 4.87], [10.79, 9.06, 5.22], [4.64, 10.66, 7.62], [2.04, 7.31, 10.16], [3.68, 0.67, 0.18], [9.63, 5.28, 10.37], [10.05, 1.54, 9.67], [9.72, 2.52, 4.21], [4.93, 0.07, 4.92], [1.98, 2.3, 3.41], [4.67, 3.43, 10.89], [7.46, 2.79, 9.89], [5.55, 4.16, 7.13], [6.57, 5.5, 10.64], [1.14, 2.09, 6.78], [7.11, 1.84, 4.57], [10.54, 10.2, 8.34], [2.33, 8.21, 2.05], [4.16, 6.66, 0.7], [7.58, 10.03, 5.51], [8.19, 4.78, 2.98], [4.78, 9.26, 1.33], [6.17, 8.41, 10.25], [5.14, 0.83, 2.5], [6.38, 0.11, 11.0], [4.75, 8.67, 5.55], [0.27, 6.1, 7.95], [7.79, 9.6, 8.06], [2.63, 4.11, 7.76], [6.77, 7.14, 7.48], [9.73, 2.67, 1.45], [1.82, 5.73, 5.89], [1.96, 10.72, 8.05], [4.32, 8.11, 7.98], [7.41, 1.45, 7.37], [7.92, 4.14, 5.74], [4.45, 2.08, 8.86], [5.94, 6.13, 2.59], [1.08, 10.29, 10.89], [4.39, 5.57, 9.25], [3.36, 9.46, 10.0], [1.89, 1.66, 9.51], [4.15, 2.83, 4.71], [0.23, 6.34, 0.95], [9.89, 3.28, 7.37], [10.1, 0.68, 6.32], [7.99, 4.97, 8.35], [1.53, 5.75, 3.19]], "Zr": [[6.71, 10.97, 3.91], [3.48, 0.3, 9.26], [0.43, 5.81, 9.99], [8.23, 2.57, 2.65], [6.82, 9.39, 0.82], [2.26, 6.16, 1.35], [7.78, 6.94, 3.0], [6.12, 4.19, 9.1], [2.99, 9.58, 6.43], [8.64, 2.28, 6.03], [1.04, 9.01, 9.33], [0.41, 7.25, 6.13], [9.38, 9.75, 6.6], [0.7, 4.25, 7.0], [8.36, 5.98, 6.45], [4.31, 7.55, 9.96], [5.33, 4.98, 1.01], [2.8, 3.46, 9.6], [0.32, 0.98, 8.22], [3.53, 1.01, 3.74], [10.09, 7.97, 1.03], [1.0, 9.66, 3.68], [5.4, 1.65, 0.68], [2.65, 4.33, 4.1], [6.06, 8.97, 7.1], [9.35, 3.58, 9.37], [2.92, 9.85, 0.9], [0.5, 1.67, 4.82]]}}, "density": {"method": "The volume that VASP's r²SCAN+rVV10 gave after the learned potential's quench.", "known_error": "It was 4% from the measured density (root mean square) in 45 oxide glasses and dense films.", "g_per_cm3": 5.72}, "thermal_conductivity": {"method": "Calculated by the harmonic theory of Allen and Feldman, in r²SCAN+rVV10 without spin, by our plane-wave PAW DFT code. That relaxed the cell's atoms again at its volume, to 0.003 eV/Å, and found its force constants by perturbation theory, at 500 eV and Γ. They were interpolated to 4×4×4 wavevectors, with the long-ranged forces of the Born charges. A mode's diffusivity sums its couplings to the others by the heat flux, and we gave that sum's delta function a Gaussian's standard deviation of 1 meV, which is four spacings of the lower half of the modes. The modes have Bose–Einstein statistics, and the structure is frozen at every temperature. Anharmonicity, the long free paths of sound waves, any electrons' heat and a film's interfaces are left out.", "known_error": "It usually reads low, and it failed its check on films. For about 55 bulk oxide glasses at room temperature, it gave a median 0.8 of the measured value, and 0.65 to 1.1 for eight in ten. About a quarter of those were measured as diffusivities, which we multiplied by our own heat capacities. For 19 oxide and nitride films the median was 0.8 too, but that range was 0.5 to 1.6, and it predicted the changes between one laboratory's films no better than assuming none. In–Zn and In–Ga–Zn oxides read 0.45 to 0.75, and no oxide of Hf or Zr could be checked. Other temperatures are nearly unchecked, and the cold values can be much lower still, as Si₃N₄'s was at 100 K.", "at_300_k_w_per_m_k": 0.953, "along_x_y_and_z_at_300_k_w_per_m_k": [0.963, 0.975, 0.922], "by_temperature_w_per_m_k": {"100 K": 0.471, "150 K": 0.663, "200 K": 0.798, "250 K": 0.89, "300 K": 0.953, "400 K": 1.03, "500 K": 1.07, "600 K": 1.09}}, "dielectric_response": {"method": "Perturbation theory in r²SCAN+rVV10 by our DFT code, on a shifted 2×2×2 mesh, with the ions' part from the harmonic modes at Γ. One soft mode can dominate that part in a cell.", "known_error": "These weren't themselves checked against measurements. In 356 oxide cells both constants were a median 2% above those of a method in VASP, whose static constant erred by about 25% against measured oxides. That one was 1.6 to 1.8 times too high for five of nine films with much La or Zr, and only 0.4 to 0.6 of the four highest measured constants, those of Nb₂O₅, SrTa₂O₆, LaLuO₃ and a bismuth borate.", "electronic_dielectric_constant": 4.63, "static_dielectric_constant": 24.8, "mean_born_charges_e": {"La": 4.26, "O": -2.61, "Zr": 5.13}}, "run_times": ["r²SCAN+rVV10 relaxation, perturbation theory with a field and Allen–Feldman sums in our DFT code (104 atoms): 619 s on 16 vCPUs (AMD EPYC)."]}